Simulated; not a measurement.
{"title": "A matched pair for the selective deposition of HfO₂: HfCp(NMe₂)₃, with benzotriazole as the inhibitor, on Cu(111) and on SiO₂", "precursor": "HfCp(NMe₂)₃ [(cyclopentadienyl)tris(dimethylamido)hafnium]", "inhibitor": "benzotriazole", "co-reactant": "H₂O [water]", "series": ["Selective deposition: HfCp(NMe₂)₃ [(cyclopentadienyl)tris(dimethylamido)hafnium], after each inhibitor, on two surfaces. The first is bare Cu(111), and the second is amorphous SiO₂ with 4.1 OH per nm²"], "method": "Plane-wave PAW DFT, on periodic slabs. Learned potentials quenched any glass and proposed the poses and paths, and r²SCAN+rVV10 refined the lowest, so it gives the structures, bond lengths and charges. The other functionals' energies are single points on those structures, with hybrids only where the slab has a gap. A lower pose or path may exist, and only a few sorts of first reaction were searched. On a layer those were up to three sorts at what is left of the surface, and one attack on the inhibitor.", "known_errors": "Such calculations failed our test of whether they predict a measured selectivity. A kinetic rule, which we fixed beforehand, turned their energies into a call of growth on one surface, on the other, or with no selectivity. It was right for 22 of 50 published cases (44%), where always saying “no selectivity” is right for 25. Of the 25 selective cases it got 6 and had 3 backwards, and it called 9 of the other 25 selective. Where all the functionals agreed it was right for 19 of 38. On 24 further cases it got 11, as does that same guess. This tests the slabs, the energies and that rule together, and says nothing of any one energy's accuracy. The simpler comparisons of rates that are given here weren't tested themselves, and neither they nor the methods' agreement should be read as a forecast of whether or where a film grows. Each surface is one small, ideal patch, which is taken to stay as it is. A rate is that of the most reactive site that was found, however scarce, so a face with few such sites can seem as reactive as one with many. Steps, grain boundaries, dirt, later reactions, the precursor's decomposition in the gas and the growth of nuclei are left out, so a ratio of first steps' rates isn't a film's selectivity. This method's transition states missed our check against measurements: r²SCAN+rVV10 put 18 of 19, mostly of small molecules on silicon and metals, lower against the gas than experiments do, and was off by 0.38 eV on average (76% of their mean size, or 3.7 decades in a rate at 250 °C), and rev-vdW-DF2 by 0.30 eV (59%). A second check judged r²SCAN+rVV10's mean errors by pass marks that we fixed beforehand. Its measurements are mostly of small molecules, and its desorptions mostly of weakly bound ones, near 200 K. The 55 free-energy barriers to desorption from metals were 22% off, mostly too high, which passes, but is no better than guessing one value for all (rev-vdW-DF2 was 30% off, mostly too low, and misses). Without Au and Ag r²SCAN+rVV10's error is 32%, which would miss. The 31 on bare oxides and graphite were 18% off, which passes (rev-vdW-DF2 was 29% off, and misses). The 20 prefactors of desorption were 1.5 decades off, mostly too high, which only just passes, but is no better than guessing one value for all. The 16 free-energy barriers to a first reaction on metals were 26% off, mostly too low, which misses (rev-vdW-DF2 was 26% off, mostly too low, and misses). The 14 free-energy barriers to a layer's decomposition on metals were 51% off, mostly too high, which misses, and is no better than guessing one value for all (rev-vdW-DF2 was 50% off, and misses). The worst was four times too high, in a perfect layer that left its fragments no free site, and 3 more layers gave no value. The 10 chances that a precursor reacts at a collision were 4.2 decades off, too high in 8, which misses, and is no better than guessing one value for all (rev-vdW-DF2 was 4.0 decades off, too high in 8, and misses). About half of those references are our estimates from the dose that saturates a face, whereas the calculation is for its best site. The 12 chances that H₂ or CH₄ reacts at a collision with a metal were 1.6 decades off, too high in 12, which passes (rev-vdW-DF2 was 1.0 decades off, too high in 10, and passes). The 43 full layers' densities were 27% off, which misses. On metals the outcome was right for 42 of 43 molecules that react on heating, and 18 of 27 that leave whole, which misses. Another 5 of its slowest cases hadn't ended. No rate was checked for a precursor of Mo, Ru or Hf, on a native oxide, or for any precursor on a layer. The SiO₂ slab isn't in its lowest form. The values here count from the slab as it was prepared, unless they say otherwise.", "definitions": "Energies are electronic ones, in eV, with no zero-point term. A binding energy, a top and a reaction energy count from the surface and the molecule apart, and are negative where they lie lower. A reaction's top is its highest saddle, or what stands in for one, and its products may lie higher still. Its barrier is that top above the whole molecule's bound state, as it's given. No barrier was searched between that state and the gas or a path's start, so the desorption barrier is taken as the binding's size. A reaction's values are those of the site where its path was followed, and its product may lie lower at another. A table of the fastest reaction's rates takes each method's own fastest at each temperature. But on a layer each reaction's way in from the gas was followed too, and gives the top where it's the harder step. A layer's loss counts from the intact layer, with any co-reactant apart. It's that of one of the better-held molecules, so a weaker one may go sooner, and the last ones later. A method that has no value for it is given r²SCAN+rVV10's in the fates. Those and the uptakes are a freshly dosed layer's, before any co-reactant. A star marks what is bound to the surface, and ·H a molecule or ligand that has taken up a hydrogen.", "rates": {"about": "Rates are by transition-state theory, from each named method's energies on r²SCAN+rVV10's structures, with a value for each temperature. The spread is the range of the methods' logarithms. rev-vdW-DF2 and optB88-vdW are close kin, so their agreement shows little. Gases are ideal, with their translation, rigid rotation, symmetry number and spin. Calculated vibrations are r²SCAN+rVV10's harmonic ones, of the whole molecule and of the surface's light atoms that it engages. A small imaginary one counts as real, and any under 50 cm⁻¹ is raised to that. Estimated vibrations come from a rule of ours, which turns a gas's rigid motions into soft vibrations and is fitted to calculated ones, so their prefactors are only typical ones. On 919 calculated states, most of them outside that fit, it misses the free energy's thermal part by 12% on average (about 13-fold in a rate at 280 °C), and by far more with bulky ligands, so it's shifted to match a like calculated state where there is one. For a bulky precursor that is bonded or reacting on an insulator's layer, that shift instead comes from fits of ours to how tightly its structure is held, made on about 4,000 calculated states. With each face left out in turn, they miss those states' thermal part by 5% on average (about threefold in a rate at 250 °C). They're less sure in the most crowded states, and at a top that is no saddle. On a conductor's layer the same fits are used, and are less sure, since they were made on insulators. They're corrected there by half of their mean miss on the clean face, for that precursor or else for others. Every site is taken to cover 0.2 nm², to match the calculated one, to ignore its neighbours and to trap each molecule that strikes it while it's empty. Desorption follows from that by detailed balance. “At once” marks a constant over kT/h, about 10¹³ s⁻¹, where this theory fails and no spread is given. A reaction's rate is how fast an unreacted site is converted for good, if that were its only reaction. A product can fall back until its by-product leaves, or until a further step uses it up, which is assumed to take a second. Only the time that a site spends unreacted is counted, so a rate can exceed that step's. A layer's group that leaves as a molecule counts as lost only once it's in the gas. An H atom that splits off an arriving molecule on a metal is assumed not to return. The rate includes the wait for a molecule, so it can't exceed the collisions, and methods that all reach that limit may still differ on the barrier. Tunnelling, other conformers and a weakly bound molecule's free gliding are left out, so the spread isn't the whole error. These are single steps on an ideal face, and not rates of growth.", "celsius": [150, 250, 350], "pressures_Pa": {"precursor": 10, "inhibitor": 100, "co-reactant": 100}}, "surfaces": {"Cu(111)": {"is": "bare Cu(111)", "work_function_eV": {"r²SCAN+rVV10": 4.93}}, "SiO₂": {"is": "amorphous SiO₂ with 4.1 OH per nm²", "note": "This is one patch of 1.5 nm² of one glass, whose sites differ from each other and from other patches'. It has strained small rings, and hollows about 5 Å deep.", "slab's_band_edges_from_the_vacuum_eV": {"r²SCAN+rVV10": {"highest_filled": -8.15, "lowest_empty": -1.93}, "HSE06-D3(BJ)": {"highest_filled": -9.09, "lowest_empty": -1.75}}}}, "precursor_on_the_clean_surfaces": {"Cu(111)": {"cell": "0.88 nm², 64 atoms before the gas, 4×4 k-points and 510 eV", "doubts": ["Some of these results are doubtful; see the notes after them."], "whole_molecule": {"held_by": "3 bonds between its N and the face's Cu and 3 bonds between its Hf and the face's Cu", "shortest_distances_Å": {"its N to the face's Cu": 2.24, "its Hf to the face's Cu": 3.09}, "its_most_stretched_bond": "Hf–N, by 4%", "bader_charge_of_the_bound_molecule_e": 0.0, "binding_energy_eV": {"r²SCAN+rVV10": -1.37, "rev-vdW-DF2": -0.8, "optB88-vdW": -1.01, "spread": "0.57 eV (42%)"}, "vibrations": "calculated", "desorption": {"log10_prefactor_per_second_at_250_C": 21.4, "log10_rate_constant_per_second": {"r²SCAN+rVV10": [5.9, 8.9, 10.8], "rev-vdW-DF2": [12.6, "at once", "at once"], "optB88-vdW": [10.1, 12.3, "at once"], "spread": [6.7, null, null]}}}, "fastest_reaction_by_r²SCAN+rVV10_at_250_C": {"equation": "HfCp(NMe₂)₃ → C₁₁H₂₂HfN₃* + H*, by C–H scission", "doubts": ["Some of these results are doubtful; see the notes after them."], "sort": "scission of one of its C–H bonds", "lengths_at_its_top_Å": {"C–H, parting": 1.83}, "bader_charge_of_the_gas's_atoms_at_its_end_e": 0.03, "reaction_energy_eV": {"r²SCAN+rVV10": -0.87, "rev-vdW-DF2": -0.5, "optB88-vdW": -0.7, "spread": "0.37 eV (43%)"}, "vibrations": "calculated", "log10_prefactor_per_second_at_250_C": 15.0, "notes_on_the_results": {"doubts": ["By r²SCAN+rVV10 at 250 °C its H could return within a second, so its rate holds only if that H is carried off."]}}, "other_reactions": [{"equation": "HfCp(NMe₂)₃ → Hf(C₅H₅)(NMe₂)₂* + NMe₂*", "doubts": ["Some of these results are doubtful; see the notes after them."], "r²SCAN+rVV10": {"reaction_energy_eV": -1.3}, "notes_on_the_results": {"doubts": ["At 250 °C its product mostly falls back.", "On its path the molecule comes near its periodic image, so the values include that contact."]}}, {"equation": "HfCp(NMe₂)₃ → Hf(NMe₂)₃* + C₅H₅*", "doubts": ["Some of these results are doubtful; see the notes after them."], "r²SCAN+rVV10": {"reaction_energy_eV": -1.75}, "notes_on_the_results": {"doubts": ["Another proposed path, which might be lower, came to nothing in DFT.", "On its path the molecule comes near its periodic image, so the values include that contact.", "Its reaction energy is that of a lower form of the product, to which no way was calculated."]}}], "notes_on_the_results": {"doubts": ["The bound molecule comes within 2.3 Å of its periodic image, so its energy includes that contact."]}}, "SiO₂": {"doubts": ["Some of these results are doubtful; see the notes after them."], "whole_molecule": {"held_by": "1 hydrogen bond between its N and the face's H", "shortest_distances_Å": {"its N to the face's H": 1.6}, "its_most_stretched_bond": "Hf–N, by 5%", "bader_charge_of_the_bound_molecule_e": 0.15, "binding_energy_eV": {"r²SCAN+rVV10": -1.3, "rev-vdW-DF2": -1.15, "optB88-vdW": -1.51, "HSE06-D3(BJ)": -1.37, "ωB97M-V": -1.32, "spread": "0.36 eV (28%)"}, "vibrations": "calculated", "desorption": {"log10_prefactor_per_second_at_250_C": 20.6, "log10_rate_constant_per_second": {"r²SCAN+rVV10": [6.2, 9.0, 10.9], "rev-vdW-DF2": [8.0, 10.4, 12.0], "optB88-vdW": [3.7, 6.9, 9.1], "HSE06-D3(BJ)": [5.4, 8.3, 10.3], "ωB97M-V": [6.0, 8.8, 10.7], "spread": [4.3, 3.5, 2.9]}}}, "fastest_reaction_by_r²SCAN+rVV10_at_250_C": {"equation": "O–H* + HfCp(NMe₂)₃ → O–Hf(C₅H₅)(NMe₂)₂* + HNMe₂", "sort": "exchange of its NMe₂ with the face's O–H", "lengths_at_its_top_Å": {"O–H, parting": 1.85, "H–N, forming": 1.02, "Hf–O, forming": 2.92}, "reaction_energy_with_the_by_product_in_the_gas_eV": {"r²SCAN+rVV10": -1.74, "rev-vdW-DF2": -1.66, "optB88-vdW": -1.95, "HSE06-D3(BJ)": -1.9, "ωB97M-V": -1.85, "spread": "0.29 eV (17%)"}, "desorption_barrier_of_the_by_product_eV": {"r²SCAN+rVV10": 0.58, "rev-vdW-DF2": 0.46, "optB88-vdW": 0.57, "HSE06-D3(BJ)": 0.44, "ωB97M-V": 0.62, "spread": "0.18 eV (31%)"}, "vibrations": "calculated"}, "other_reactions": [{"equation": "O–H* + HfCp(NMe₂)₃ → O–Hf(NMe₂)₃* + CpH", "doubts": ["Some of these results are doubtful; see the notes after them."], "r²SCAN+rVV10": {"reaction_energy_with_the_by_product_in_the_gas_eV": -0.67}, "notes_on_the_results": {"doubts": ["Another proposed path, which might be lower, came to nothing in DFT."]}}], "notes_on_the_results": {"doubts": ["One of its paths starts from a minimum at about -1.8 eV in r²SCAN+rVV10, which lies below the bound molecule but wasn't counted as whole. A molecule that settles there is held more firmly, and may face higher barriers, than is given."]}}}, "inhibitor_on_the_clean_surfaces": {"Cu(111)": {"cell": "0.88 nm², 64 atoms before the gas, 4×4 k-points and 510 eV", "whole_molecule": {"held_by": "2 bonds between its N and the face's Cu", "shortest_distances_Å": {"its N to the face's Cu": 2.09}, "bader_charge_of_the_bound_molecule_e": -0.05, "binding_energy_eV": {"r²SCAN+rVV10": -1.11, "rev-vdW-DF2": -0.79, "optB88-vdW": -0.88, "spread": "0.32 eV (29%)"}, "vibrations": "calculated", "desorption": {"log10_prefactor_per_second_at_250_C": 17.4, "log10_rate_constant_per_second": {"r²SCAN+rVV10": [5.4, 7.7, 9.2], "rev-vdW-DF2": [9.1, 10.7, 11.8], "optB88-vdW": [8.2, 10.0, 11.1], "spread": [3.7, 3.0, 2.6]}}}, "fastest_reaction_by_r²SCAN+rVV10_at_250_C": {"equation": "benzotriazole → C₆H₄N₃* + H*, by N–H scission", "doubts": ["Some of these results are doubtful; see the notes after them."], "sort": "scission of its N–H bond", "lengths_at_its_top_Å": {"N–H, parting": 1.43}, "bader_charge_of_the_gas's_atoms_at_its_end_e": -0.9, "reaction_energy_eV": {"r²SCAN+rVV10": -1.35, "rev-vdW-DF2": -0.89, "optB88-vdW": -0.95, "spread": "0.46 eV (34%)"}, "vibrations": "calculated", "log10_prefactor_per_second_at_250_C": 13.1, "notes_on_the_results": {"doubts": ["By r²SCAN+rVV10 at 250 °C its H could return within a second, so its rate holds only if that H is carried off."]}}, "other_reactions": [{"equation": "benzotriazole → C₆H₅N₃*, with its ring open", "r²SCAN+rVV10": {"reaction_energy_eV": -0.84}, "notes_on_the_results": {"doubts": ["At 250 °C its product mostly falls back."]}}, {"equation": "benzotriazole → C₆H₄N₃* + H*, by C–H scission", "r²SCAN+rVV10": {"reaction_energy_eV": -0.78}}]}, "SiO₂": {"whole_molecule": {"held_by": "2 hydrogen bonds between its N and the face's H", "shortest_distances_Å": {"its N to the face's H": 1.7}, "bader_charge_of_the_bound_molecule_e": 0.1, "binding_energy_eV": {"r²SCAN+rVV10": -1.44, "rev-vdW-DF2": -1.39, "optB88-vdW": -1.66, "HSE06-D3(BJ)": -1.55, "ωB97M-V": -1.43, "spread": "0.27 eV (19%)"}, "vibrations": "calculated", "desorption": {"log10_prefactor_per_second_at_250_C": 18.7, "log10_rate_constant_per_second": {"r²SCAN+rVV10": [2.7, 5.8, 7.9], "rev-vdW-DF2": [3.4, 6.4, 8.3], "optB88-vdW": [0.2, 3.7, 6.1], "HSE06-D3(BJ)": [1.4, 4.8, 7.0], "ωB97M-V": [2.9, 5.9, 8.0], "spread": [3.2, 2.7, 2.2]}}}, "fastest_reaction_by_r²SCAN+rVV10_at_250_C": {"equation": "OH* + benzotriazole → C₆H₄N₃* + H₂O", "sort": "condensation of its N–H with the face's O–H group", "lengths_at_its_top_Å": {"N–H, parting": 1.22, "Si–O, parting": 1.82, "H–O, forming": 1.28, "Si–N, forming": 1.91}, "reaction_energy_with_the_by_product_in_the_gas_eV": {"r²SCAN+rVV10": 0.19, "rev-vdW-DF2": 0.13, "optB88-vdW": -0.02, "HSE06-D3(BJ)": 0.1, "ωB97M-V": 0.19, "spread": "0.21 eV (111%)"}, "desorption_barrier_of_the_by_product_eV": {"r²SCAN+rVV10": 0.6, "rev-vdW-DF2": 0.55, "optB88-vdW": 0.6, "HSE06-D3(BJ)": 0.57, "ωB97M-V": 0.56, "spread": "0.05 eV (8%)"}, "vibrations": "calculated", "log10_prefactor_per_second_at_250_C": 12.7}, "other_reactions": [{"equation": "benzotriazole → C₆H₄N₃* + H*, by N–H scission, opening one of the face's Si–O bonds", "r²SCAN+rVV10": {"reaction_energy_eV": -0.47}, "notes_on_the_results": {"doubts": ["At 250 °C its product mostly falls back."]}}]}}, "inhibitor_layers": {"Cu(111)": {"form": "a layer of C₆H₄N₃ from benzotriazole, held by N–Cu bonds (benzotriazole → C₆H₄N₃* + ½ H₂)", "molecules_in_the_cell": 7, "molecules_per_nm2": 4.7, "height_Å": 6.9, "bonds_to_the_face": {"N–Cu": {"for_each_molecule": 2.4, "mean_Å": 2.02}}, "share_of_the_face_hidden_from_above": 0.97, "widest_opening_from_above_Å": 0.7, "widest_opening_with_one_missing_Å": 2.1, "energy_of_adding_the_first_eV": {"r²SCAN+rVV10": -1.03, "rev-vdW-DF2": -0.71, "optB88-vdW": -0.81, "spread": "0.32 eV (31%)"}, "loss_by_H₂O": {"equation": "C₆H₄N₃* + H₂O → benzotriazole + OH*", "doubts": ["Some of these results are doubtful; see the notes after them."], "note": "In r²SCAN+rVV10 its top is crossed far faster than this, and the rate is set by the escape of what leaves.", "reaction_energy_with_the_by_product_adsorbed_eV": {"r²SCAN+rVV10": -0.49, "rev-vdW-DF2": -0.32, "optB88-vdW": -0.36, "spread": "0.17 eV (35%)"}, "reaction_energy_with_the_by_product_in_the_gas_eV": {"r²SCAN+rVV10": 0.84, "rev-vdW-DF2": 0.78, "optB88-vdW": 1.0, "spread": "0.22 eV (26%)"}, "vibrations": "calculated", "log10_rate_per_molecule_per_second": {"r²SCAN+rVV10": [-2.0, -0.2, 1.0], "rev-vdW-DF2": [-1.4, 0.4, 1.5], "optB88-vdW": [-4.0, -1.7, -0.3], "spread": [2.6, 2.1, 1.8]}, "notes_on_the_results": {"doubts": ["This is of H₂O's binding. The face has rearranged under the bound molecule, in that 1 of its Cu–N bonds parted. The binding includes that, and no barrier to it was searched for."]}}}, "SiO₂": {"form": "a layer of C₆H₄N₃ from benzotriazole, held by N–Si bonds, in place of some of the face's OH (benzotriazole + OH* → C₆H₄N₃* + H₂O)", "molecules_in_the_cell": 3, "molecules_per_nm2": 2.1, "height_Å": 3.6, "bonds_to_the_face": {"N–Si": {"for_each_molecule": 1.0, "mean_Å": 1.79}}, "hydrogen_bonds": {"the face's O–H to its N": {"for_each_molecule": 1.0, "mean_Å": 1.79}}, "share_of_the_face_hidden_from_above": 0.64, "widest_opening_from_above_Å": 4.7, "widest_opening_with_one_missing_Å": 5.4, "face's_protons_left_in_the_cell": {"O–H": 3}, "energy_of_adding_the_first_eV": {"r²SCAN+rVV10": 0.12, "rev-vdW-DF2": 0.11, "optB88-vdW": -0.05, "HSE06-D3(BJ)": 0.04, "ωB97M-V": 0.16, "spread": "0.21 eV (175%)"}, "loss_by_heat": {"equation": "C₆H₄N₃* + H* → benzotriazole", "doubts": ["Some of these results are doubtful; see the notes after them."], "note": "In r²SCAN+rVV10 its top is crossed far faster than this, and the rate is set by the escape of what leaves.", "reaction_energy_with_the_by_product_adsorbed_eV": {"r²SCAN+rVV10": 1.84, "rev-vdW-DF2": 1.77, "optB88-vdW": 1.77, "HSE06-D3(BJ)": 1.94, "ωB97M-V": 1.64, "spread": "0.30 eV (16%)"}, "reaction_energy_with_the_by_product_in_the_gas_eV": {"r²SCAN+rVV10": 2.76, "rev-vdW-DF2": 2.63, "optB88-vdW": 2.88, "HSE06-D3(BJ)": 2.94, "ωB97M-V": 2.63, "spread": "0.31 eV (11%)"}, "vibrations": "calculated", "log10_rate_per_molecule_per_second": {"r²SCAN+rVV10": [-13.6, -7.5, -3.4], "rev-vdW-DF2": [-12.1, -6.3, -2.4], "optB88-vdW": [-15.0, -8.6, -4.4], "HSE06-D3(BJ)": [-15.7, -9.3, -4.9], "ωB97M-V": [-12.1, -6.3, -2.4], "spread": [3.6, 3.0, 2.5]}, "notes_on_the_results": {"doubts": ["One of its bonds parts where no saddle was located, so its saddle is that of another stage.", "The layer is crowded, in that its weakest molecule gains 0.4 eV less than a lone one in r²SCAN+rVV10. Any one molecule's loss can relieve that, so a fast loss may only thin the layer."]}}, "loss_by_H₂O": {"equation": "C₆H₄N₃* + H₂O → benzotriazole + OH*", "doubts": ["Some of these results are doubtful; see the notes after them."], "reaction_energy_with_the_by_product_in_the_gas_eV": {"r²SCAN+rVV10": -0.25, "rev-vdW-DF2": -0.22, "optB88-vdW": -0.03, "HSE06-D3(BJ)": -0.17, "ωB97M-V": -0.21, "spread": "0.22 eV (88%)"}, "vibrations": "calculated", "log10_rate_per_molecule_per_second": {"r²SCAN+rVV10": [2.3, 2.2, 2.1], "rev-vdW-DF2": [1.4, 1.4, 1.4], "optB88-vdW": [1.1, 1.2, 1.3], "HSE06-D3(BJ)": [0.9, 1.0, 1.1], "ωB97M-V": [0.6, 0.8, 0.9], "spread": [1.7, 1.4, 1.2]}, "notes_on_the_results": {"doubts": ["A stretch of its way has no located saddle, and a higher one may lie there.", "The layer is crowded, in that its weakest molecule gains 0.4 eV less than a lone one in r²SCAN+rVV10. Any one molecule's loss can relieve that, so a fast loss may only thin the layer."]}}, "notes_on_the_results": {"doubts": ["At 200 °C, with the inhibitor at 100 Pa and what it gives off at 0.1 Pa, this layer's free energy is about 0.7 eV a cell above that of the clean face, by r²SCAN+rVV10 and a lone molecule's thermal terms. So it would fill only with more of the inhibitor, or less of that gas."]}}}, "precursor_on_a_full_layer": {"Cu(111)": {"cell": "1.48 nm², with 199 atoms in the slab and its layer, 2×2 k-points and a cutoff of 510 eV", "not_searched": ["The clean face's reaction HfCp(NMe₂)₃ → Hf(NMe₂)₃* + C₅H₅* wasn't searched here.", "The products of scission of one of its C–H bonds didn't keep their bonds as DFT relaxed them."], "whole_molecule": {"held_by": "no bond or hydrogen bond, going by distances", "shortest_distances_Å": {"its Hf to an inhibitor's H": 3.23}, "height_of_its_Hf_above_the_undisturbed_layer's_highest_heavy_atom_Å": 4.0, "bader_charge_of_the_bound_molecule_e": 0.01, "binding_energy_eV": {"r²SCAN+rVV10": -0.65, "rev-vdW-DF2": -0.56, "optB88-vdW": -0.83, "spread": "0.27 eV (42%)"}, "vibrations": "estimated", "desorption": {"log10_rate_constant_per_second": {"r²SCAN+rVV10": [12.7, "at once", "at once"], "rev-vdW-DF2": ["at once", "at once", "at once"], "optB88-vdW": [10.6, 12.2, "at once"]}}}}, "SiO₂": {"note": "These take the layer as given, though r²SCAN+rVV10 doesn't show it to stay at 150 °C.", "not_searched": ["The clean face's reaction O–H* + HfCp(NMe₂)₃ → O–Hf(NMe₂)₃* + CpH wasn't searched here."], "whole_molecule": {"held_by": "no bond or hydrogen bond, going by distances", "shortest_distances_Å": {"its H to an inhibitor's N": 2.4}, "height_of_its_Hf_above_the_undisturbed_layer's_highest_heavy_atom_Å": 0.5, "bader_charge_of_the_bound_molecule_e": 0.02, "binding_energy_eV": {"r²SCAN+rVV10": -0.98, "rev-vdW-DF2": -0.91, "optB88-vdW": -1.36, "HSE06-D3(BJ)": -1.08, "ωB97M-V": -1.13, "spread": "0.45 eV (46%)"}, "vibrations": "estimated", "desorption": {"log10_prefactor_per_second_at_250_C": 19.1, "log10_rate_constant_per_second": {"r²SCAN+rVV10": [8.8, 10.8, 12.1], "rev-vdW-DF2": [9.6, 11.5, 12.7], "optB88-vdW": [4.3, 7.1, 9.0], "HSE06-D3(BJ)": [7.6, 9.8, 11.3], "ωB97M-V": [6.9, 9.3, 10.8], "spread": [5.3, 4.4, 3.7]}}}, "other_reactions": [{"equation": "[C₆H₄N₃]* + HfCp(NMe₂)₃ → NMe₂* + [C₆H₄N₃]Hf(C₅H₅)(NMe₂)₂, where the inhibitor's group is in square brackets", "doubts": ["Some of these results are doubtful; see the notes after them."], "r²SCAN+rVV10": {"reaction_energy_with_the_by_product_in_the_gas_eV": -0.49}, "notes_on_the_results": {"doubts": ["Its saddle wasn't followed down to the reactants and the products."]}}]}}, "precursor_on_a_layer_with_one_molecule_missing": {"Cu(111)": {"cell": "1.48 nm², with 186 atoms in the slab and its layer, 2×2 k-points and a cutoff of 510 eV", "not_searched": ["The clean face's reaction HfCp(NMe₂)₃ → Hf(NMe₂)₃* + C₅H₅* wasn't searched here."], "whole_molecule": {"held_by": "no bond or hydrogen bond, going by distances", "shortest_distances_Å": {"its C to an inhibitor's H": 2.47}, "height_of_its_Hf_above_the_undisturbed_layer's_highest_heavy_atom_Å": 2.6, "bader_charge_of_the_bound_molecule_e": -0.01, "binding_energy_eV": {"r²SCAN+rVV10": -0.83, "rev-vdW-DF2": -0.67, "optB88-vdW": -1.05, "spread": "0.38 eV (46%)"}, "vibrations": "estimated", "desorption": {"log10_prefactor_per_second_at_250_C": 19.1, "log10_rate_constant_per_second": {"r²SCAN+rVV10": [10.5, 12.2, "at once"], "rev-vdW-DF2": [12.4, "at once", "at once"], "optB88-vdW": [7.9, 10.1, 11.5], "spread": [4.5, null, null]}}}, "fastest_reaction_by_r²SCAN+rVV10_at_250_C": {"equation": "HfCp(NMe₂)₃ → C₁₁H₂₂HfN₃* + H*, by C–H scission", "doubts": ["Some of these results are doubtful; see the notes after them."], "sort": "scission of one of its C–H bonds", "lengths_at_its_top_Å": {"C–H, parting": 1.75}, "reaction_energy_eV": {"r²SCAN+rVV10": -0.19, "rev-vdW-DF2": -0.01, "optB88-vdW": -0.4, "spread": "0.39 eV (205%)"}, "vibrations": "estimated", "log10_prefactor_per_second_at_250_C": 10.2, "notes_on_the_results": {"doubts": ["Its product has a HfC₁₁H₂₂N₃ with no bond to the face or the layer. Whether that would stay wasn't calculated.", "The search moved inhibitors by up to 2.1 Å across the face, and the energies include that. No barrier to those moves was calculated, so the layer may block more than this shows."]}}}, "SiO₂": {"note": "These take the layer as given, though r²SCAN+rVV10 doesn't show it to stay at 150 °C.", "not_searched": ["The clean face's reaction O–H* + HfCp(NMe₂)₃ → O–Hf(NMe₂)₃* + CpH wasn't searched here."], "whole_molecule": {"held_by": "no bond or hydrogen bond, going by distances", "shortest_distances_Å": {"its H to the face's O": 2.25}, "height_of_its_Hf_above_the_undisturbed_layer's_highest_heavy_atom_Å": 0.8, "bader_charge_of_the_bound_molecule_e": 0.04, "binding_energy_eV": {"r²SCAN+rVV10": -0.96, "rev-vdW-DF2": -0.87, "optB88-vdW": -1.25, "HSE06-D3(BJ)": -1.01, "ωB97M-V": -1.1, "spread": "0.38 eV (40%)"}, "vibrations": "estimated", "desorption": {"log10_prefactor_per_second_at_250_C": 19.1, "log10_rate_constant_per_second": {"r²SCAN+rVV10": [9.0, 10.9, 12.2], "rev-vdW-DF2": [10.1, 11.8, 13.0], "optB88-vdW": [5.5, 8.1, 9.9], "HSE06-D3(BJ)": [8.4, 10.5, 11.8], "ωB97M-V": [7.3, 9.6, 11.1], "spread": [4.6, 3.7, 3.1]}}}, "other_reactions": [{"equation": "[C₆H₄N₃]* + HfCp(NMe₂)₃ → NMe₂* + [C₆H₄N₃]Hf(C₅H₅)(NMe₂)₂, where the inhibitor's group is in square brackets", "doubts": ["Some of these results are doubtful; see the notes after them."], "r²SCAN+rVV10": {"reaction_energy_with_the_by_product_in_the_gas_eV": -0.55}, "notes_on_the_results": {"doubts": ["Its saddle wasn't followed down to the reactants and the products.", "The surface without what leaves was built afresh from the undisturbed layer, which gave a lower form than the search's own. No path to that form was searched.", "The search met a form of the layer that lies 0.20 eV below the one that it was given, and its energies count from that."]}}], "notes_on_the_results": {"doubts": ["The search met a form of the layer that lies 0.20 eV below the one that it was given, and its energies count from that."]}}}, "comparison": {"about": "These are calculated steps on ideal slabs, and no forecast of whether or where a film grows, even where the methods agree. A rule that we built on such steps called 22 of 50 published cases of selective deposition rightly (44%), where always saying “no selectivity” gets 25. What follows comes from the same states as the rates above. The precursor's uptake is how often an empty site gains it for at least a second. Where the bound molecule stays that long, every collision is assumed to count, less any that a calculated saddle before that state turns back. Otherwise it's the collisions times the chance of its likeliest reaction that leaves its central atom there. It has a range where a product can fall back or carry that atom off, or where the whole molecule, if it ignored its neighbours, would fill most sites but leaves within a second, as the further step that uses that state up takes a second or no time. Where r²SCAN+rVV10 has a by-product leave within that second, its calculated exit is the further step, and gives no range. By our own criterion the inhibitor stays where a lone molecule takes the layer's form within 100 s at 100 Pa, and then can't return to the gas within a second. A form that loses an H to a metal, or an acidic one to a bare metallic nitride's N or a metal's adsorbed O (whose hop to the metal is assumed), stays instead unless it's over 0.2 eV uphill in free energy, with that H adsorbed or gone as H₂ at 0.1 Pa, and always where we lack the H's energy. The layer is then taken to be complete, unless heat removes one of its molecules, or takes one over the top of a scission on a metal (other than a β hydrogen's), within a second, which may only thin it, and the precursor then has no rate. Nor has it where a form that wouldn't last crosses such a top, or loses one of two fragments other than H, sooner than it returns to the gas. Otherwise, where no form stays the surface is taken to be clean, though a few molecules may still break there, and where only another form does, whose layer wasn't calculated, the precursor has no rate. A layer is full by our own cut-off on what a further molecule gains, and a missing molecule's site is as it was before the inhibitor came. Further bonds, cross-links and reactions of a molecule's leftover ligands are left out, and only a few sorts of loss were searched. A form that has given off a by-product is assumed not to return, though on a hydroxylated oxide it might, by taking a neighbouring OH's proton.", "the_inhibitor's_fate": {"Cu(111)": {"note": "These leave out its decomposition, which has no calculated rate.", "r²SCAN+rVV10": ["stays unless it decomposes", "stays unless it decomposes", "stays unless it decomposes"], "rev-vdW-DF2": ["stays unless it decomposes", "stays unless it decomposes", "stays unless it decomposes"], "optB88-vdW": ["stays unless it decomposes", "stays unless it decomposes", "stays unless it decomposes"]}, "SiO₂": {"r²SCAN+rVV10": ["reacts too slowly to stay", "stays only if its by-product can't return", "stays only if its by-product can't return"], "rev-vdW-DF2": ["stays only if its by-product can't return", "stays only if its by-product can't return", "stays only if its by-product can't return"], "optB88-vdW": ["reacts too slowly to stay", "stays but may not fill its layer", "stays but may not fill its layer"], "HSE06-D3(BJ)": ["reacts too slowly to stay", "stays but may not fill its layer", "stays but may not fill its layer"], "ωB97M-V": ["reacts too slowly to stay", "stays only if its by-product can't return", "stays only if its by-product can't return"]}}, "log10_of_the_precursor's_uptake_on_Cu(111)_over_that_on_SiO₂": {"without the inhibitor": {"r²SCAN+rVV10": [0.0, -0.1, -0.8], "rev-vdW-DF2": [-1.6, -2.5, -3.1], "optB88-vdW": [-0.1, -0.8, -1.6], "spread": [1.6, 2.4, 2.3]}}, "at_250_C": {"the inhibitor": "By r²SCAN+rVV10, on Cu(111) the inhibitor stays unless it decomposes, and on SiO₂ it stays only if its by-product can't return. On Cu(111) the layer's form lasts only if the H that it loses is carried off. On Cu(111) H₂O removes a better-held molecule of the layer in about 10^0 s (C₆H₄N₃* + H₂O → benzotriazole + OH*, +0.8 eV). What that leaves can differ from the calculated gap. On Cu(111) no rate is given for the layer's loss by heat. On SiO₂ H₂O removes a better-held molecule of the layer in very roughly 10^-2 s (C₆H₄N₃* + H₂O → benzotriazole + OH*, -0.3 eV), which may only thin it, as it's crowded. What that leaves can differ from the calculated gap. On SiO₂ the full layer's free energy is about 0.7 eV a cell above that of the clean face, with its by-product at 0.1 Pa, so it may not fill.", "without the inhibitor": "By r²SCAN+rVV10, on Cu(111) the precursor is taken up by reacting (HfCp(NMe₂)₃ → C₁₁H₂₂HfN₃* + H*, by C–H scission), at about 10^4 s⁻¹. On Cu(111) that holds only if the H that it loses doesn't return, which is unlikely unless it reacts further, as the step is uphill in free energy even with that H gone as H₂. On SiO₂ the precursor is taken up by reacting (O–H* + HfCp(NMe₂)₃ → O–Hf(C₅H₅)(NMe₂)₂* + HNMe₂), at about 10^4 s⁻¹. Its calculated uptake is within tenfold on the two by r²SCAN+rVV10 and optB88-vdW, but at least tenfold faster on SiO₂ by rev-vdW-DF2. It's over 1 s⁻¹ on both by all 3 methods."}}, "run_times": {"about": "Measured hours of all the calculations that this pair draws on, most of which other records share. A card is a GPU.", "programs": ["dft", "dft", "PET-MAD-S 1.6.0", "dft-python", "simple-dftd3 1.7"], "r²SCAN+rVV10": {"core_hours": 2078.72, "card_hours": 0.39}, "rev-vdW-DF2": {"core_hours": 242.65}, "optB88-vdW": {"core_hours": 227.22}, "HSE06-D3(BJ)": {"core_hours": 4.22, "card_hours": 0.28}, "ωB97M-V": {"core_hours": 97.16, "card_hours": 0.53}, "searches, and other runs": {"core_hours": 1147.05, "card_hours": 0.33}}}